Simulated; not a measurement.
{"material": "AlN with Sc on 25% of the cation sites, as a (0001) film at +3% biaxial strain", "wanted": "its permittivity, stiffness and piezoelectric constants", "series": ["AlN with n Sc on cation sites, in a cell of 48 formula units, as a film at +3% strain: the number n changes", "AlN with 12 Sc on cation sites, in a cell of 48 formula units, as a film: the strain changes"], "method": "Plane-wave PAW DFT in our DFT code, at 0 K, in a neutral periodic cell of 48 formula units, Al36Sc12N48, with a smooth cutoff centred at 570 eV (510 in HSE06). Structures were searched with the learned potential PET-MAD, and relaxed on the forces of r²SCAN+rVV10. The cations are in one fixed quasi-random arrangement. The film is a bulk cell with no surfaces, whose plane is held at this strain from the same composition's stress-free wurtzite phase (positive is tensile). Its height is free. Values in r²SCAN, PBEsol and LDA are each relaxed again in that functional, on its own lattice. Gaps are between the last filled and the first empty level on four k-points that include Γ, after a search for lower electronic states, and HSE06's are on the r²SCAN+rVV10 structures. Optical permittivities and Born charges are by perturbation theory, on k-points that our DFT code refines. The ions' harmonic response, the stiffness and the Berry phases are by finite differences on the k-point (¼, ¼, ¼).", "definitions": "Permittivities are relative and at fixed strain, stiffnesses are at fixed field, and piezoelectric constants are the proper ones. All are those of one domain, with no part from moving walls, hopping defects or a change of phase. Axis 3 is c, from a cation to the anion that it bonds along c, and the tensors are averaged about it. d33f = e33/C33 and e31f = e31 − e33·C13/C33 are a clamped film's, kt² = e33²/(e33² + ε₀·ε33·C33), and the sound speed is the longitudinal one at open circuit. Stiffnesses are the slopes of the stress in the strained state, and C13 is that of σ3. The effective polar frequency is that at which one vibration with all the Born charges' strength would give the ions' part of the permittivity. The shifts are means along axis 3, for a field or a strain along it, and linearity is tested only there. Coordinations are Hoppe's effective ones.", "known_errors": ["Mean errors of r²SCAN+rVV10 against measurements at room temperature, with marks that were set beforehand: undoped wurtzites' stiffness, 5% on 15 values (mark 10%); undoped wurtzites' piezoelectric constants, 17% on 6 values (mark 20%); undoped wurtzites' static permittivity, 8% on 5 values (mark 15%); AlScN's stiffness, 5% on 14 values (mark 10%) and 8% on 6 changes with doping (mark 50%); AlScN's piezoelectric constants e, 10% on 11 values (mark 20%) and 22% on 2 changes with doping (mark 50%); AlScN's piezoelectric constants d, 13% on 7 values (mark 30%); d33 in wurtzite alloys other than AlScN, 57% on 4 values (mark 30%), which misses; their gain in d33, 37% on 6 changes with doping (mark 50%); AlN alloys' coupling, 36% on 7 values (mark 30%) and 65% on 2 changes with doping (mark 50%), which misses; AlN alloys' sound speed, 6% on 5 values (mark 7%) and 20% on 3 changes with doping (mark 50%); AlN alloys' static permittivity, 19% on 8 values (mark 20%); wurtzites' optical permittivity, 12% on 11 values (mark 10%) and 37% on 5 changes with doping (mark 50%), which misses.", "For AlN and its alloys alone, the sizes were off by these amounts: static permittivity −35 to +15% (9 values); constants e −13 to +24% (14 values); constants d −22 to +28% (9 values); coupling −4 to +94% (7 values); stiffness −16 to +14% (19 values); optical permittivity −6 to −3% (3 values).", "Most alloys' measured values are films' or resonators', and laboratories differ by up to about half, so that error may not all be the method's. Strained films, GaN's piezoelectric constants and hosts other than AlN, GaN and ZnO weren't checked against measurements.", "Against denser k-meshes, in three alloys, the semilocal permittivities, stiffnesses and e33 moved by 0.2% at most, and the shears' e by under 2%.", "In 8 polar cells VASP, along our DFT code's patterns of shifts, differed on average by 12.6% in the ions' part of ε33, 1.2% in e33 and 0.3% in C33.", "In 12 nitride alloys, the standard deviation between two or three quasi-random arrangements was 0 to 8% in e33, 1 to 12% in d33f and 0 to 5% in ε33."], "phases": {"wurtzite": {"static_permittivity_33": {"r²SCAN+rVV10": 14.26, "r²SCAN": 14.21, "PBEsol": 15.72, "LDA": 15.54}, "static_permittivity_11": {"r²SCAN+rVV10": 9.55, "r²SCAN": 9.61, "PBEsol": 10.07, "LDA": 9.85}, "optical_permittivity_33": {"r²SCAN+rVV10": 5.12, "r²SCAN": 5.1, "PBEsol": 5.64, "LDA": 5.57}, "optical_permittivity_11": {"r²SCAN+rVV10": 4.86, "r²SCAN": 4.84, "PBEsol": 5.28, "LDA": 5.22}, "e33_C_per_m2": {"r²SCAN+rVV10": 3.21, "r²SCAN": 3.11, "PBEsol": 3.52, "LDA": 3.68}, "e31_C_per_m2": {"r²SCAN+rVV10": -0.63, "r²SCAN": -0.59, "PBEsol": -0.7, "LDA": -0.76}, "e15_C_per_m2": {"r²SCAN+rVV10": -0.08, "r²SCAN": -0.07, "PBEsol": -0.1, "LDA": -0.11}, "d33f_pm_per_V": {"r²SCAN+rVV10": 18.36, "r²SCAN": 17.44, "PBEsol": 24.11, "LDA": 24.9}, "e31f_C_per_m2": {"r²SCAN+rVV10": -2.93, "r²SCAN": -2.71, "PBEsol": -3.74, "LDA": -4.11}, "thickness_coupling_kt2_percent": {"r²SCAN+rVV10": 31.8, "r²SCAN": 30.1, "PBEsol": 37.9, "LDA": 40.0}, "C33_GPa": {"r²SCAN+rVV10": 175, "r²SCAN": 178, "PBEsol": 146, "LDA": 148}, "C11_GPa": {"r²SCAN+rVV10": 300, "r²SCAN": 298, "PBEsol": 285, "LDA": 300}, "C12_GPa": {"r²SCAN+rVV10": 124, "r²SCAN": 120, "PBEsol": 126, "LDA": 136}, "C13_GPa": {"r²SCAN+rVV10": 125, "r²SCAN": 122, "PBEsol": 126, "LDA": 134}, "C44_GPa": {"r²SCAN+rVV10": 126, "r²SCAN": 125, "PBEsol": 119, "LDA": 125}, "sound_speed_along_c_km_per_s": {"r²SCAN+rVV10": 8.84, "r²SCAN": 8.84, "PBEsol": 8.44, "LDA": 8.53}, "gap_eV": {"r²SCAN+rVV10": 3.26, "r²SCAN": 3.31, "PBEsol": 2.73, "LDA": 2.66, "HSE06": 4.14}, "lattice_constants_A": {"r²SCAN+rVV10": [3.317, 4.822], "r²SCAN": [3.32, 4.841], "PBEsol": [3.323, 4.79], "LDA": [3.299, 4.735]}, "what_explains_them_in_r²SCAN+rVV10": {"c_over_a": 1.454, "mean_u": 0.4076, "least_and_most_buckling_of_a_column_A": [0.19, 0.52], "volume_per_cation_site_A3": 22.97, "density_g_per_cm3": 3.288, "by_element": {"Al": {"coordination": 4.0, "bond_A": 1.923, "bader_charge_e": 2.49, "born_charge_11_33_e": [2.62, 2.81], "shift_against_N_pm_per_MV_per_cm": 0.32, "shift_against_N_pm_per_percent_of_strain": 1.47}, "Sc": {"coordination": 4.1, "bond_A": 2.108, "bader_charge_e": 1.9, "born_charge_11_33_e": [2.95, 3.37], "shift_against_N_pm_per_MV_per_cm": 0.56, "shift_against_N_pm_per_percent_of_strain": 2.3}, "N": {"coordination": 3.8, "bond_A": 1.954, "bader_charge_e": -2.34, "born_charge_11_33_e": [-2.7, -2.95]}}, "mean_stress_in_the_plane_GPa": 9.0, "effective_polar_frequency_11_33_per_cm": [592, 462], "ions'_part_of_the_permittivity_33": {"linear": 9.14, "between fields of ±1 MV/cm": 9.12}, "with_the_ions_clamped": {"e33_C_per_m2": -0.28, "C33_GPa": 346}, "ions'_part_of_e33_C_per_m2": {"linear": 3.49, "between strains of ±0.5%": 3.5}}}}, "changes": {"from": "AlN with Sc on 25% of the cation sites, as a (0001) film at 0% biaxial strain", "the wurtzite phase's static permittivity along c": {"r²SCAN+rVV10": 2.29, "r²SCAN": 2.23, "PBEsol": 2.92, "LDA": 2.96, "methods_agree_on_the_sign": "yes"}, "the wurtzite phase's e33, in C/m²": {"r²SCAN+rVV10": 0.96, "r²SCAN": 0.94, "PBEsol": 1.15, "LDA": 1.18, "methods_agree_on_the_sign": "yes"}, "the wurtzite phase's d33 with its plane clamped, in pm/V": {"r²SCAN+rVV10": 9.3, "r²SCAN": 8.77, "PBEsol": 13.55, "LDA": 14.04, "methods_agree_on_the_sign": "yes"}, "the wurtzite phase's thickness coupling kt², in %": {"r²SCAN+rVV10": 15.7, "r²SCAN": 15.0, "PBEsol": 19.8, "LDA": 20.4, "methods_agree_on_the_sign": "yes"}, "the wurtzite phase's C33, in GPa": {"r²SCAN+rVV10": -73, "r²SCAN": -73, "PBEsol": -78, "LDA": -82, "methods_agree_on_the_sign": "yes"}}, "r²SCAN+rVV10_structure_of_the_wurtzite_phase": {"cell_A": [[9.95, 0.0, 0.0], [0.0, 11.49, 0.0], [0.0, 0.0, 9.644]], "fractional_positions": {"Al": "0.9980 0.0043 0.0031; 0.1604 0.2516 0.0031; 0.9983 0.1629 0.2536; 0.1603 0.4123 0.2497; 0.9932 0.0018 0.5040; 0.1515 0.2541 0.5028; 0.9940 0.1694 0.7537; 0.1569 0.4165 0.7546; 0.0007 0.5008 0.0015; 0.0027 0.6706 0.2560; 0.1551 0.9184 0.2569; 0.9942 0.4982 0.5046; 0.1553 0.7534 0.5087; 0.9894 0.6637 0.7494; 0.1574 0.9209 0.7495; 0.3297 0.1731 0.2627; 0.5044 0.4082 0.2608; 0.5106 0.2471 0.5021; 0.3340 0.4952 0.0087; 0.5026 0.7486 0.9996; 0.5087 0.9207 0.2581; 0.5118 0.7510 0.5055; 0.5045 0.9120 0.7477; 0.8369 0.2471 0.0032; 0.6701 0.1601 0.2575; 0.6750 0.9976 0.5078; 0.8344 0.2503 0.5037; 0.6771 0.1657 0.7495; 0.8381 0.4168 0.7571; 0.6648 0.5008 0.9988; 0.8394 0.7496 0.0037; 0.8376 0.9187 0.2552; 0.6790 0.5024 0.5061; 0.8340 0.7507 0.5026; 0.6779 0.6706 0.7571; 0.8412 0.9143 0.7509", "Sc": "0.1558 0.7514 0.9853; 0.3303 0.0012 0.9992; 0.5021 0.2534 0.9950; 0.3323 0.9936 0.4840; 0.3264 0.1674 0.7311; 0.5050 0.4196 0.7332; 0.3306 0.6731 0.2398; 0.3259 0.4957 0.4813; 0.3335 0.6674 0.7371; 0.6736 0.9954 0.9880; 0.8356 0.4133 0.2383; 0.6696 0.6692 0.2383", "N": "0.9986 0.0029 0.2009; 0.1619 0.2477 0.2024; 0.9956 0.1643 0.4501; 0.1439 0.4105 0.4441; 0.9967 0.0060 0.6996; 0.1443 0.2581 0.6979; 0.9982 0.1684 0.9511; 0.1647 0.4172 0.9544; 0.0132 0.5105 0.1965; 0.1540 0.7606 0.2028; 0.9978 0.6641 0.4548; 0.1455 0.9118 0.4531; 0.9974 0.5003 0.7026; 0.1474 0.7560 0.7109; 0.9829 0.6559 0.9439; 0.1530 0.9277 0.9452; 0.3316 0.0033 0.2299; 0.5016 0.2441 0.2174; 0.3292 0.1827 0.4654; 0.5190 0.4120 0.4632; 0.3323 0.9839 0.7047; 0.5160 0.2409 0.7012; 0.3200 0.1756 0.9488; 0.4993 0.4293 0.9498; 0.3342 0.4830 0.2166; 0.5005 0.7668 0.1960; 0.3320 0.6836 0.4691; 0.5201 0.9113 0.4547; 0.3158 0.4918 0.6952; 0.5198 0.7509 0.7017; 0.3412 0.6587 0.9679; 0.4990 0.9045 0.9428; 0.6706 0.9991 0.2068; 0.8334 0.2344 0.1998; 0.6724 0.1618 0.4557; 0.8341 0.4150 0.4555; 0.6737 0.9982 0.7090; 0.8345 0.2528 0.7009; 0.6811 0.1715 0.9445; 0.8351 0.4143 0.9606; 0.6532 0.4918 0.1950; 0.8489 0.7585 0.2003; 0.6716 0.6649 0.4547; 0.8348 0.9159 0.4534; 0.6874 0.5102 0.7047; 0.8349 0.7528 0.6991; 0.6716 0.6683 0.9606; 0.8513 0.9079 0.9467"}}, "run_times": ["one phase's search with PET-MAD, and its r²SCAN+rVV10 relaxations in our DFT code (96 atoms): 156 s on 4 vCPUs (AMD EPYC).", "one phase's search with PET-MAD, and its r²SCAN+rVV10 relaxations in our DFT code (96 atoms): 131 s on 8 vCPUs (AMD EPYC).", "one phase's r²SCAN+rVV10 relaxations in our DFT code as a clamped film, with starts and steps from PET-MAD (96 atoms): 169 s on 4 vCPUs (AMD EPYC).", "r²SCAN+rVV10 relaxations and responses to fields and strains, for 1 phase, in our DFT code (96 atoms): 904 s on 8 vCPUs (AMD EPYC).", "the phases relaxed again in r²SCAN, in our DFT code, with steps from PET-MAD (96 atoms): 120 s on 4 vCPUs (AMD EPYC).", "r²SCAN relaxations and responses to fields and strains, for 1 phase, in our DFT code (96 atoms): 746 s on 8 vCPUs (AMD EPYC).", "the phases relaxed again in PBEsol, in our DFT code, with steps from PET-MAD (96 atoms): 107 s on 4 vCPUs (AMD EPYC).", "PBEsol relaxations and responses to fields and strains, for 1 phase, in our DFT code (96 atoms): 639 s on 8 vCPUs (AMD EPYC).", "the phases relaxed again in LDA, in our DFT code, with steps from PET-MAD (96 atoms): 68 s on 4 vCPUs (AMD EPYC).", "LDA relaxations and responses to fields and strains, for 1 phase, in our DFT code (96 atoms): 470 s on 8 vCPUs (AMD EPYC).", "HSE06 single points in our DFT code, with a search for lower electronic states (96 atoms): 13 s on one H200."]}